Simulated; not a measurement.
{"material": "amorphous Sb₂₈Ge₂₂Si₂₀Te₃₀", "nominal_atomic_percent": {"Ge": 22.0, "Sb": 28.0, "Si": 20.0, "Te": 30.0}, "how_its_cells_were_made": "A learned potential (a NEP) cooled 6 melts of about 100 atoms (starting temperature 1200 K) at 0.7 K/ps, under 0.3 GPa, and another, PET-MAD, annealed them. VASP, in r²SCAN+rVV10 without spin, then relaxed each glass's atoms and volume at 0 K. The melts were cooled under a load, which was chosen to bring six trial glasses near their measured densities. So fast a quench leaves more disorder than a real glass has, and the composition may really crystallise or unmix.", "cell": "Number 1 of 6. One cell's values scatter about the glass's.", "atoms_in_the_cell": {"Ge": 22, "Sb": 28, "Si": 20, "Te": 30}, "structure": {"method": "A learned potential's quench, last relaxed in r²SCAN+rVV10 by our DFT code.", "cubic_cell_side_angstrom": 14.455, "positions_angstrom": {"Ge": [[12.91, 12.77, 12.33], [5.89, 1.36, 7.17], [2.12, 13.59, 2.83], [10.7, 8.15, 2.95], [11.94, 4.1, 3.79], [3.14, 10.29, 5.43], [7.6, 10.4, 6.43], [3.7, 8.46, 3.82], [10.7, 11.51, 12.46], [8.46, 12.68, 7.21], [9.61, 2.89, 13.54], [2.95, 1.89, 4.9], [11.87, 11.72, 5.21], [0.44, 7.82, 1.92], [1.45, 9.62, 12.61], [13.11, 8.42, 3.46], [7.09, 2.16, 2.01], [0.17, 11.34, 11.33], [3.65, 12.39, 4.29], [4.3, 9.69, 1.74], [5.55, 11.51, 3.01], [12.49, 13.04, 7.29]], "Sb": [[1.77, 5.59, 5.79], [5.29, 11.73, 13.95], [2.71, 8.24, 9.14], [13.16, 0.48, 10.81], [1.81, 9.97, 0.77], [3.74, 14.11, 6.29], [7.22, 9.32, 9.18], [10.92, 4.03, 9.41], [3.84, 4.1, 9.18], [7.51, 5.08, 7.63], [5.35, 7.63, 0.43], [12.75, 6.28, 8.99], [14.02, 10.91, 3.91], [5.36, 7.13, 8.76], [0.51, 2.93, 5.31], [0.39, 1.85, 8.02], [13.02, 6.33, 5.13], [13.14, 1.89, 13.4], [0.89, 13.37, 7.0], [10.43, 0.71, 9.86], [3.66, 10.03, 11.19], [8.99, 9.95, 1.98], [10.73, 5.68, 1.89], [11.7, 4.15, 12.47], [8.82, 0.61, 12.3], [3.74, 4.9, 11.98], [0.71, 10.45, 6.52], [10.28, 7.25, 5.43]], "Si": [[8.82, 7.88, 12.89], [7.93, 7.93, 0.64], [5.33, 8.51, 12.46], [8.23, 5.67, 1.21], [7.38, 9.43, 11.83], [1.92, 6.43, 10.9], [1.57, 12.59, 0.73], [8.91, 5.67, 9.77], [2.12, 6.66, 3.34], [12.05, 6.09, 14.2], [0.42, 7.47, 12.37], [7.8, 4.42, 13.67], [11.2, 7.91, 12.97], [7.23, 10.08, 4.02], [7.84, 5.94, 11.87], [14.36, 6.45, 14.45], [0.93, 4.44, 0.62], [5.63, 6.55, 11.29], [9.46, 14.24, 5.65], [12.82, 7.75, 11.22]], "Te": [[1.88, 12.45, 9.68], [0.41, 4.6, 9.84], [3.15, 5.0, 1.71], [7.04, 4.65, 3.12], [9.82, 2.11, 1.56], [10.28, 13.6, 14.14], [13.32, 9.74, 9.74], [7.58, 1.3, 5.02], [13.68, 13.33, 0.41], [6.82, 13.09, 1.38], [13.81, 3.07, 2.06], [12.01, 9.92, 14.26], [2.83, 1.45, 9.38], [10.81, 9.77, 6.58], [11.61, 0.94, 6.5], [14.4, 14.27, 4.2], [6.14, 7.79, 4.45], [10.2, 12.96, 3.6], [6.99, 14.07, 8.82], [7.21, 11.94, 11.87], [3.11, 13.51, 13.42], [6.51, 3.16, 9.49], [9.89, 3.84, 6.73], [1.37, 2.77, 13.21], [4.92, 10.86, 7.26], [9.77, 7.99, 9.29], [3.4, 1.35, 2.36], [4.26, 4.09, 5.61], [5.91, 2.83, 14.02], [10.41, 12.32, 9.04]]}}, "density": {"method": "The volume that VASP's r²SCAN+rVV10 gave after the learned potential's quench.", "known_error": "It was about 4% under the measured density in 32 chalcogenide glasses and films.", "g_per_cm3": 5.17}, "thermal_conductivity": {"method": "Calculated by the harmonic theory of Allen and Feldman, in r²SCAN+rVV10 without spin, by our plane-wave PAW DFT code. That relaxed the cell's atoms again at its volume, to 0.003 eV/Å, and found its force constants by perturbation theory, at 300 eV and Γ. They were interpolated to 4×4×4 wavevectors. The long-ranged forces of the Born charges are left out in this cell, where the filled and empty levels at that k-point, which may be a defect's, lie within 0.5 eV, and the levels there are smeared by 0.05 eV. A mode's diffusivity sums its couplings to the others by the heat flux, and we gave that sum's delta function a Gaussian's standard deviation of 0.4 meV, which is four spacings of the lower half of the modes. The modes have Bose–Einstein statistics, and the structure is frozen at every temperature. Anharmonicity, the long free paths of sound waves, any electrons' heat and a film's interfaces are left out.", "known_error": "It usually reads low, and it failed its check on changes. For about 35 chalcogenide glasses and films at room temperature, it gave a median of about 0.75 of the measured value, and 0.6 to 1.15 for eight in ten. Most bulk selenides read about 0.7, as did Ge₂Sb₂Te₅, the best-measured film, while one laboratory's films and two Te-rich glasses mostly read high. It followed the changes among bulk Ge–Ga–Se glasses, but among like tellurides it did worse than assuming none. Other temperatures are unchecked, and many such glasses soften or crystallise below 600 K.", "at_300_k_w_per_m_k": 0.147, "along_x_y_and_z_at_300_k_w_per_m_k": [0.154, 0.157, 0.13], "by_temperature_w_per_m_k": {"100 K": 0.136, "150 K": 0.142, "200 K": 0.145, "250 K": 0.146, "300 K": 0.147, "400 K": 0.148, "500 K": 0.148, "600 K": 0.148}}, "run_times": ["r²SCAN+rVV10 relaxation, perturbation theory and Allen–Feldman sums in our DFT code (100 atoms): 793 s on 16 vCPUs (AMD EPYC)."]}